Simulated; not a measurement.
{"formula": "NaLi(NO3)2", "space_group": "C2/c", "property": "relaxed structure and formation energy", "method": {"name": "r²SCAN", "program": "dft", "known_error": "On oxides and halides in our tests, it missed measured formation enthalpies by 0.07 eV per atom and volumes by 1% on average. Its competing phases and elements may have used any of our builds. Put on one zero, their energies agreed within 0.13 meV per atom in nine of ten, but about one magnetic run in fifty ended in another state."}, "notes": ["A learned potential took the relaxation's first steps, and DFT finished it. No distortion of lower symmetry was looked for, except any that an order of spins or orbitals brings, so the crystal may be unstable against one.", "The hull is built from a list of measured and predicted phases of these elements, in the same method. Most of those were relaxed by a learned potential and then loosely by DFT, which in a few left the potential's cell as it was.", "A label such as O1 counts that element's sites, in the structure's order.", "The formation energy is relative to bcc Na, bcc Li, N₂ molecules and O₂ molecules.", "Our list of phases has no other structure of this formula, so none was compared.", "The gap in r²SCAN is typically 20 to 30% too narrow, by our tests."], "structure": {"cell": {"a": 8.09, "b": 9.611, "c": 5.961, "beta": 105.04}, "sites": [["Na", "4e", 0, 0.1261, 0.25], ["Li", "4e", 0, 0.5959, 0.25], ["N", "8f", 0.2507, 0.3566, 0.243], ["O", "8f", 0.1175, 0.4119, 0.118], ["O", "8f", 0.1357, 0.0696, 0.6335], ["O", "8f", 0.2333, 0.2732, 0.7543]], "relaxed_in": "r²SCAN", "before_relaxation": {"source": "a calculated one from the Alexandria database", "space_group": "C2/c", "cell": {"a": 8.151, "b": 9.875, "c": 6.172, "beta": 105.79}, "sites": [["Na", "4e", 0, 0.1183, 0.25], ["Li", "4e", 0, 0.5963, 0.25], ["N", "8f", 0.2487, 0.3544, 0.2405], ["O", "8f", 0.1164, 0.4111, 0.1155], ["O", "8f", 0.1356, 0.0746, 0.634], ["O", "8f", 0.2376, 0.2737, 0.7589]]}}, "values": {"formation_energy_eV_per_atom": -0.985, "energy_above_hull_meV_per_atom": 30, "cohesive_energy_eV_per_atom": 3.91, "band_gap_eV": 3.52, "gap_is_direct": true, "least_direct_gap_eV": 3.52, "density_g_per_cm3": 2.28, "volume_Å3_per_atom": 11.19, "magnetic_order": "none", "dimensions_of_bonding": 3, "is_polar": false, "nearest_neighbours_Å": {"N–O": 1.24, "Li–O": 2.15, "Na–O": 2.33}, "neighbours": {"Na": "8 O (2 at 2.33, 4 at 2.37 and 2 at 3.08 Å) [2 more O at 3.41 Å]", "Li": "6 O (2 at 2.15, 2 at 2.24 and 2 at 2.26 Å)", "N": "3 O (1 at 1.24, 1 at 1.25 and 1 at 1.26 Å)", "O1": "1 N at 1.26 Å, 2 Li at 2.15 and 2.24 Å and 1 Na at 3.08 Å", "O2": "1 N at 1.24 Å and 2 Na at 2.33 and 2.37 Å", "O3": "1 N at 1.25 Å, 1 Li at 2.26 Å and 1 Na at 2.37 Å"}, "shortest_distances_of_other_pairs_Å": {"Na–N": 3.01, "Li–Li": 3.5, "Na–Na": 3.84}, "lowest_mixture_of_other_formulas": [{"formula": "LiNO3", "space_group": "R-3c", "share_of_atoms": 0.5, "formation_energy_eV_per_atom": -1.028, "structure_is_from": "the Materials Project"}, {"formula": "NaNO3", "space_group": "R-3c", "share_of_atoms": 0.5, "formation_energy_eV_per_atom": -1.001, "structure_is_from": "the Materials Project"}], "energy_above_that_mixture_meV_per_atom": 30}, "notes_on_the_results": {"notes": ["Through its 8 O, Na shares edges with 2 Na, 1 Li and 2 N, and corners with 4 Li and 4 N. Through its 6 O, Li shares edges with 1 Na and 2 Li, and corners with 4 Na and 6 N. Through its 3 O, N shares an edge with 1 Na, and corners with 2 Na and 3 Li.", "No moments survive from a start with parallel spins.", "The band gap is direct, at the zone-boundary point k = (0, 1, 0). The valence bands are as high at a point near k = (0.61, 0, −0.29), to within 0.01 eV. Here k is in the reciprocal axes of the conventional cell."]}, "run_times": {"relaxation_and_ground_state": ["The learned potential PET-MAD, first guess at the structure, which DFT may not use (20 atoms): 19 s on 4 vCPUs (Intel Xeon).", "r²SCAN single point (20 atoms, 40 k-points, spin-polarised): 17 s on 4 vCPUs (Intel Xeon).", "r²SCAN single point (20 atoms, 200 k-points): 8 s on 16 vCPUs (Intel Xeon).", "r²SCAN relaxation (20 atoms, 40 k-points, 7 steps): 8 s on 16 vCPUs (AMD EPYC).", "r²SCAN single point with band energies, 2 runs (20 atoms, 40 k-points): 5 s (bands at 40 k-points) and 6 s (bands at 91 k-points) on 16 vCPUs (Intel Xeon).", "Together these used 9.6 vCPU-minutes."]}}